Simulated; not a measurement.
{"formula": "C14H8S4", "space_group": "Cc", "property": "electric field gradients and quadrupole couplings", "method": {"name": "r²SCAN+rVV10", "program": "dft", "known_error": "In our tests on 74 crystals, 83 quadrupole couplings of various elements lay typically 10% from the measured ones, and within 25% four times in five, though small ones can be far off."}, "notes": ["The gradients are for atoms at rest. Vzz is the tensor's principal value of largest size. A coupling is the size of eQVzz/h, for the isotope's tabulated quadrupole moment Q (Stone, IAEA, INDC(NDS)-0833, 2021). A site's number counts its element's sites in the structure's order.", "Our tests had no ²H. Where water or a CH₃, NH₃ or NH₄ group turns, a measured coupling is an average, and can be far smaller.", "The remaining notes are on the crystal's structure and ground state.", "In a crystal of molecules, the gap in r²SCAN+rVV10 was typically 35 to 45% narrower than by G₀W₀ in our tests."], "caution": "Some of these results are doubtful; see the notes after them.", "values": {"sites": {"C1": {"Vzz_1e21_V_per_m2": 2.33, "asymmetry": 0.32}, "C2": {"Vzz_1e21_V_per_m2": -2.3, "asymmetry": 0.15}, "C3": {"Vzz_1e21_V_per_m2": -2.3, "asymmetry": 0.17}, "C4": {"Vzz_1e21_V_per_m2": 2.43, "asymmetry": 0.31}, "C5": {"Vzz_1e21_V_per_m2": 2.74, "asymmetry": 0.13}, "C6": {"Vzz_1e21_V_per_m2": 2.78, "asymmetry": 0.11}, "C7": {"Vzz_1e21_V_per_m2": 2.62, "asymmetry": 0.43}, "C8": {"Vzz_1e21_V_per_m2": 2.56, "asymmetry": 0.26}, "C9": {"Vzz_1e21_V_per_m2": 2.67, "asymmetry": 0.14}, "C10": {"Vzz_1e21_V_per_m2": 2.7, "asymmetry": 0.12}, "C11": {"Vzz_1e21_V_per_m2": 2.4, "asymmetry": 0.33}, "C12": {"Vzz_1e21_V_per_m2": -2.25, "asymmetry": 0.11}, "C13": {"Vzz_1e21_V_per_m2": -2.28, "asymmetry": 0.14}, "C14": {"Vzz_1e21_V_per_m2": 2.44, "asymmetry": 0.34}, "H1": {"Vzz_1e21_V_per_m2": 2.83, "asymmetry": 0.06, "isotope": "2H", "quadrupole_coupling_size_MHz": 0.196, "highest_NQR_line_MHz": 0.15}, "H2": {"Vzz_1e21_V_per_m2": 2.92, "asymmetry": 0.06, "isotope": "2H", "quadrupole_coupling_size_MHz": 0.202, "highest_NQR_line_MHz": 0.155}, "H3": {"Vzz_1e21_V_per_m2": 2.92, "asymmetry": 0.07, "isotope": "2H", "quadrupole_coupling_size_MHz": 0.202, "highest_NQR_line_MHz": 0.155}, "H4": {"Vzz_1e21_V_per_m2": 2.92, "asymmetry": 0.07, "isotope": "2H", "quadrupole_coupling_size_MHz": 0.202, "highest_NQR_line_MHz": 0.155}, "H5": {"Vzz_1e21_V_per_m2": 2.92, "asymmetry": 0.07, "isotope": "2H", "quadrupole_coupling_size_MHz": 0.202, "highest_NQR_line_MHz": 0.155}, "H6": {"Vzz_1e21_V_per_m2": 2.85, "asymmetry": 0.07, "isotope": "2H", "quadrupole_coupling_size_MHz": 0.197, "highest_NQR_line_MHz": 0.151}, "H7": {"Vzz_1e21_V_per_m2": 2.84, "asymmetry": 0.07, "isotope": "2H", "quadrupole_coupling_size_MHz": 0.196, "highest_NQR_line_MHz": 0.151}, "H8": {"Vzz_1e21_V_per_m2": 2.86, "asymmetry": 0.07, "isotope": "2H", "quadrupole_coupling_size_MHz": 0.197, "highest_NQR_line_MHz": 0.151}, "S1": {"Vzz_1e21_V_per_m2": -21.9, "asymmetry": 0.86, "Vzz_axis": "at 88° to its shortest bond (to C)", "isotope": "33S", "quadrupole_coupling_size_MHz": 36.7, "highest_NQR_line_MHz": 20.5}, "S2": {"Vzz_1e21_V_per_m2": -21.8, "asymmetry": 0.86, "Vzz_axis": "at 89° to its shortest bond (to C)", "isotope": "33S", "quadrupole_coupling_size_MHz": 36.6, "highest_NQR_line_MHz": 20.5}, "S3": {"Vzz_1e21_V_per_m2": -21.8, "asymmetry": 0.88, "Vzz_axis": "at 90° to its shortest bond (to C)", "isotope": "33S", "quadrupole_coupling_size_MHz": 36.5, "highest_NQR_line_MHz": 20.5}, "S4": {"Vzz_1e21_V_per_m2": -21.7, "asymmetry": 0.88, "Vzz_axis": "at 89° to its shortest bond (to C)", "isotope": "33S", "quadrupole_coupling_size_MHz": 36.5, "highest_NQR_line_MHz": 20.4}}}, "structure": {"cell": {"a": 15.15, "b": 11.358, "c": 7.718, "beta": 112.62}, "sites": [["C", "4a", 0, 0.0125, 0], ["C", "4a", 0.0096, 0.4248, 0.5341], ["C", "4a", 0.0263, 0.3132, 0.6181], ["C", "4a", 0.0313, 0.2395, 0.1539], ["C", "4a", 0.0898, 0.0647, 0.0547], ["C", "4a", 0.1054, 0.1774, 0.1313], ["C", "4a", 0.1823, 0.3693, 0.5737], ["C", "4a", 0.268, 0.366, 0.5576], ["C", "4a", 0.3487, 0.0802, 0.0201], ["C", "4a", 0.3652, 0.1909, 0.1037], ["C", "4a", 0.4209, 0.0215, 0.9859], ["C", "4a", 0.426, 0.4264, 0.5245], ["C", "4a", 0.4418, 0.3126, 0.6009], ["C", "4a", 0.4542, 0.2443, 0.1547], ["H", "4a", 0.0437, 0.3271, 0.2142], ["H", "4a", 0.1473, 0.0155, 0.038], ["H", "4a", 0.1753, 0.2181, 0.1755], ["H", "4a", 0.2792, 0.0387, 0.9793], ["H", "4a", 0.3087, 0.2376, 0.1283], ["H", "4a", 0.408, 0.0642, 0.4193], ["H", "4a", 0.4673, 0.33, 0.2214], ["H", "4a", 0.4881, 0.4247, 0.9405], ["S", "4a", 0.1063, 0.4917, 0.5025], ["S", "4a", 0.1414, 0.2557, 0.6781], ["S", "4a", 0.3116, 0.4847, 0.4681], ["S", "4a", 0.3447, 0.2441, 0.6284]], "relaxed_in": "r²SCAN+rVV10", "starting_structure": "a measured one from the Crystallography Open Database"}, "ground_state": {"method": "r²SCAN+rVV10", "program": "dft", "energy_above_hull_meV_per_atom": 199, "magnetic_order": "none"}, "notes_on_the_results": {"notes": ["By Löwdin's projections, S1's p orbital along the axis of Vzz holds 1.76 electrons, and the two across it 1.14 each on average; S2's p orbital along the axis of Vzz holds 1.76 electrons, and the two across it 1.14 each on average; S3's p orbital along the axis of Vzz holds 1.76 electrons, and the two across it 1.14 each on average. These counts move charge from anions to cations, so they compare only between sites with like neighbours, and to about 0.03 electron. In our tests such counts followed large changes of a gradient, but not always those of about 10%.", "Where the asymmetry is near 1, Vzz's sign and axis say little.", "The remaining notes are on the crystal's structure and ground state.", "Its volume ends 6% smaller than in the measured structure from which it began. The calculation leaves out thermal and zero-point expansion."]}, "run_times": {"this_property": ["r²SCAN+rVV10 single point with electric field gradients (52 atoms, 75 k-points): 36 s on 16 vCPUs (Intel Xeon).", "r²SCAN+rVV10 single point (52 atoms, 75 k-points): 44 s on 16 vCPUs (AMD EPYC).", "Together these used 21 vCPU-minutes."]}}